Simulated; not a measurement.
{"formula": "CsIClF", "space_group": "R3m", "property": "Bader charges", "method": {"name": "r²SCAN+rVV10, with Bader's analysis of the density", "program": "our DFT code", "known_error": "In our tests on over 100 crystals, our DFT code's and VASP's mean charges of an element differed by 0.01 e in the median, and by about 0.3 e at most, in perchlorates, where our DFT code's match a calculation with all the electrons."}, "notes": ["A Bader charge is not an oxidation state: in a salt it's usually smaller, and in an alloy it also counts how the atoms share the space.", "Our own script averages the atoms' charges, and gives any maximum of the density on a bond between two like atoms of a non-metal or metalloid to those atoms.", "The values leave out spin–orbit coupling.", "The remaining notes are on the crystal's structure and ground state.", "The gap of a halide in r²SCAN+rVV10 is typically 25 to 35% too narrow, by our tests.", "With spin–orbit coupling a gap in r²SCAN+rVV10 is usually too narrow, so it needn't be nearer the real one than the gap without."], "structure": {"cell": {"a": 6.191, "c": 11.202}, "sites": [["Cs", "3a", 0, 0, 0], ["I", "3a", 0, 0, 0.4638], ["Cl", "3a", 0, 0, 0.69], ["F", "3a", 0, 0, 0.2762]], "relaxed_in": "r²SCAN+rVV10", "starting_structure": "a calculated one from the Open Quantum Materials Database"}, "values": {"mean_charges_e": {"Cs": 0.88, "I": 0.45, "Cl": -0.61, "F": -0.72}, "mean_basin_volumes_Å3": {"Cs": 37.1, "I": 38.0, "Cl": 30.2, "F": 18.6}}, "ground_state": {"method": "r²SCAN+rVV10", "program": "our DFT code", "energy_above_hull_meV_per_atom": 51, "magnetic_order": "none"}, "run_times": {"this_property": ["Our DFT code, r²SCAN+rVV10 single point with Bader charges (4 atoms, 7×7×7 k-mesh): 14 s on 4 vCPUs (Intel Xeon)."]}}